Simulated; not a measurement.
{"formula": "Ag3TiF8", "space_group": "C222", "property": "magnetic ground state among collinear orders", "method": {"name": "r²SCAN", "program": "dft", "known_error": "On oxides and halides that come out as metals without a U in our tests, it told rightly whether a magnet has a net moment or is an antiferromagnet in 25 of 44, and gave moments to 32 of 38 that have no magnetic order. Its competing phases and elements may have used any of our builds. Put on one zero, their energies agreed within 0.13 meV per atom in nine of ten, but about one magnetic run in fifty ended in another state."}, "notes": ["The moments are spins alone, and a site's is that within a sphere whose radius is about 0.4 of its atom's shortest bond.", "A label such as Ag1 counts that element's sites, in the structure's order.", "Without a U, r²SCAN can turn an insulating oxide or halide with moments into a metal.", "r²SCAN can give a metal moments that are too large, or that the real one lacks, and can choose the wrong order."], "caution": "Some of these results are doubtful; see the notes after them.", "structure": {"cell": {"a": 5.474, "b": 11.007, "c": 6.851}, "sites": [["Ag", "2a", 0, 0, 0], ["Ag", "4k", 0.25, 0.25, 0.7582], ["Ti", "2d", 0, 0, 0.5], ["F", "4g", 0, 0.1952, 0], ["F", "4h", 0, 0.1745, 0.5], ["F", "8l", 0.235, 0.0158, 0.6943]], "relaxed_in": "r²SCAN", "starting_structure": "a calculated one from the Alexandria database"}, "values": {"magnetic_order": "ferromagnetic", "kind_of_order_is_decided_in_this_method": false, "net_moment_μB_per_formula_unit": 1.0, "magnetisation_T": 0.056, "site_moments_μB": {"Ag1": 0.24, "Ag2": 0.2, "F1": 0.12}, "spin_polarisation_at_fermi_level_percent": -98, "whole_band_gap_of_the_insulating_spin_eV": 2.5, "list_of_orders": [{"order": "parallel spins", "energy_meV_per_magnetic_atom": 0}, {"order": "spins opposed in none of the Ag1–Ag2 pairs at 3.49 Å, all of the Ag2–Ag2 pairs at 4.47 Å, none of the Ag1–Ag2 pairs at 5.21 Å and none of the Ag1–Ag1 pairs at 6.15 Å", "energy_meV_per_magnetic_atom": 1.7}, {"order": "spins opposed in none of the Ag1–Ag2 pairs at 3.49 Å, all at 5.21 Å and half of the Ag1–Ag1 pairs at 6.15 Å (0.2 μB on only 1/3 of the Ag)", "energy_meV_per_magnetic_atom": 5.5}]}, "ground_state": {"method": "r²SCAN", "program": "dft", "energy_above_hull_meV_per_atom": 73}, "notes_on_the_results": {"notes": ["By their coarse meshes of k-points, the list's energies can be several meV off.", "The polarisation is averaged over about 0.1 eV, and is negative since it favours the minority spin.", "In a separate calculation of its elastic constants at 0 K, a strain lowered the structure's energy, so it came out mechanically unstable. These values are for it undistorted.", "The magnetic order is undecided, since the lowest states are too close to rank with confidence. One of them has opposed spins and no net moment, and the values are for another. The pairs that F bridges at over 140° are Ag–F–Ag at 4.30 Å (149°).", "This is the lowest state found from 11 collinear starts. The list's distances and energies, per Ag, are from rougher runs with fewer k-points, on the structure relaxed from parallel spins. With the full k-points, and relaxed only where that promised a gain, the best other state lies 1.4 meV per Ag higher. The list leaves out further states, from +9.3 up.", "The ground state's Fermi level lies about 0.4 eV below a gap of about 1.9 eV, with 1 hole between them for every 12 atoms. It is a half-metal, with its gap in the majority spin."]}}